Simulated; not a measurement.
{"formula": "Ba2AgAl", "space_group": "R3m", "property": "plasma frequency and Fermi velocity", "method": {"name": "r²SCAN+rVV10", "program": "The DFT code and BoltzTraP2 26.3.1", "known_error": "In our tests on 28 metals, its plasma frequencies missed the measured ones by 13% in the median and were mostly too high, most of all in the magnets Fe and FeSn, at 1.7 and 2.6 times the measured."}, "notes": ["BoltzTraP2 interpolated the bands from 396 irreducible k-points. The sums over the Fermi surface are at 300 K, without spin–orbit coupling. The plasma frequency is Drude's, unscreened. All electrons are taken to have one mean free path λ, which isn't calculated. Correlations that make electrons heavier are left out.", "These are the figures of the magnetic order that is given, and can change much with that order.", "The remaining notes are on the crystal's structure and ground state.", "r²SCAN+rVV10 can give a metal moments that are too large, or that the real one lacks, and can choose the wrong order."], "caution": "The crystal's structure or ground state is in some doubt; see the notes after the results.", "structure": {"cell": {"a": 4.755, "c": 24.969}, "sites": [["Ba", "3a", 0, 0, 0], ["Ba", "3a", 0, 0, 0.1714], ["Ag", "3a", 0, 0, 0.4188], ["Al", "3a", 0, 0, 0.7524]], "relaxed_in": "r²SCAN+rVV10", "starting_structure": "a calculated one from the Alexandria database"}, "values": {"plasma_frequency_eV": 2.37, "rms_fermi_velocity_1e5_m_per_s": 4.05, "resistivity_times_mean_free_path_1e-16_ohm_m2": 38.6, "lowest_plasma_frequency_eV": 2.2, "highest_plasma_frequency_eV": 2.45, "resistivity_times_mean_free_path_along_best_axis_1e-16_ohm_m2": 37.2, "resistivity_times_mean_free_path_along_worst_axis_1e-16_ohm_m2": 41.6, "spin_polarisation_of_current_percent": 28}, "ground_state": {"method": "r²SCAN+rVV10", "program": "dft", "energy_above_hull_meV_per_atom": 66, "magnetic_order": "ferromagnetic", "kind_of_order_is_decided_in_this_method": false}, "notes_on_the_results": {"notes": ["The plasma frequency is 2.45 eV in the ab plane and 2.20 along c, with a root mean square of 2.37.", "The resistivity times λ is 37.2 × 10⁻¹⁶ Ω m² in the ab plane and 41.6 along c, with a harmonic mean of 38.6.", "The mean plasma frequency is 1.90 eV for the majority spin and 1.42 eV for the minority spin, which add in squares. In these sums the two spins have 0.41 and 0.12 states per eV and atom, with root-mean-square velocities of 3.69 and 5.07 × 10⁵ m/s. With one relaxation time, the current's spin polarisation is 28%, in favour of the majority spin.", "The remaining notes are on the crystal's structure and ground state.", "The magnetic order is undecided, since no order with opposed spins was tried."]}, "run_times": {"this_property": ["r²SCAN+rVV10 single point with band energies, 5 runs (4 atoms, 1,372 k-points, spin-polarised): from 32 s (bands at 58 k-points) to 38 s (bands at 320 k-points) on 16 vCPUs (AMD EPYC), summing to 2.9 min.", "BoltzTraP2, band interpolation and Boltzmann transport, 3 runs (4 atoms, 8 bands): from 7 s (58 irreducible k-points) to 7 s (396 irreducible k-points) on 4 vCPUs (AMD EPYC), summing to 21 s.", "Together these used 48 vCPU-minutes."]}}